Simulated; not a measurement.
{"formula": "Co2NiPt", "space_group": "Pmm2", "property": "relaxed structure and formation energy", "method": {"name": "r²SCAN", "program": "dft", "known_error": "On magnetic metals in our tests, it missed measured formation enthalpies by 0.08 eV per atom and volumes by 2% on average. Its competing phases and elements may have used any of our builds. Put on one zero, their energies agreed within 0.13 meV per atom in nine of ten, but about one magnetic run in fifty ended in another state."}, "notes": ["A learned potential took the relaxation's first steps, and DFT finished it. No distortion of lower symmetry was looked for, except any that an order of spins or orbitals brings, so the crystal may be unstable against one.", "The values with spin–orbit coupling rest on a further run, with no atom moved and the spins started along c. All the others leave it out.", "The hull is built from a list of measured and predicted phases of these elements, in the same method. Most of those were relaxed by a learned potential and then loosely by DFT, which in a few left the potential's cell as it was.", "In our tests the cohesive energies of 22 transition metals missed by 0.4 eV per atom on average, and a compound carries its elements' errors in proportion.", "The states at the Fermi level are averaged over about 0.1 eV.", "A label such as Co1 counts that element's sites, in the structure's order.", "The formation energy is relative to ferromagnetic fcc Co (lower in r²SCAN than its usual form), ferromagnetic fcc Ni and fcc Pt.", "r²SCAN puts the magnetic metals Cr, Fe and Co too low in energy beside many of their compounds, so one that has been made can seem unstable, most of all where that element is among its competing phases. In our tests, the formation energies of CoSb, Co₂P, Zr₂Co, HfCo₂, FeGe, FeSi and Cr₃Si lay about 0.1 to 0.2 eV per atom above measured ones, but those of Pt's alloys with Cr or Fe (CrPt₃, FePt, FePt₃ and Fe₃Pt) lay about as far below.", "r²SCAN can give a metal moments that are too large, or that the real one lacks, and can choose the wrong order."], "values": {"formation_energy_eV_per_atom": -0.045, "energy_above_hull_meV_per_atom": 72, "cohesive_energy_eV_per_atom": 4.99, "band_gap_eV": 0.0, "states_at_fermi_level_per_eV_per_atom": 0.89, "unenhanced_sommerfeld_coefficient_mJ_per_K2_per_mol_of_atoms": 2.09, "density_g_per_cm3": 12.81, "volume_Å3_per_atom": 12.05, "magnetic_order": "ferromagnetic", "kind_of_order_is_decided_in_this_method": true, "net_moment_μB_per_formula_unit": 5.08, "formation_energy_with_spin_orbit_eV_per_atom": -0.041, "band_gap_with_spin_orbit_eV": 0.0, "states_at_fermi_level_with_spin_orbit_per_eV_per_atom": 0.9, "dimensions_of_bonding": 3, "is_polar": true, "nearest_neighbours_Å": {"Co–Ni": 2.44, "Co–Co": 2.47, "Ni–Pt": 2.59}, "neighbours": {"Co1": "2 Ni at 2.44 and 2.91 Å, 6 Co (4 at 2.47 and 2 at 2.67 Å) and 4 Pt at 2.60 Å [cuboctahedron]", "Co2": "6 Co (4 at 2.47 and 2 at 2.67 Å), 4 Ni at 2.48 Å and 2 Pt at 2.67 Å [cuboctahedron]", "Ni": "6 Co (1 at 2.44, 4 at 2.48 and 1 at 2.91 Å), 4 Pt at 2.59 Å and 2 Ni at 2.67 Å [cuboctahedron]", "Pt": "4 Ni at 2.59 Å, 6 Co (4 at 2.60 and 2 at 2.67 Å) and 2 Pt at 2.67 Å [cuboctahedron]"}, "lowest_mixture_of_other_formulas": [{"formula": "Co3Pt", "space_group": "P6_3/mmc", "share_of_atoms": 0.667, "formation_energy_eV_per_atom": -0.117, "structure_is_from": "the Materials Project"}, {"formula": "Ni3Pt", "space_group": "Pm-3m", "share_of_atoms": 0.333, "formation_energy_eV_per_atom": -0.09, "structure_is_from": "the Materials Project"}], "energy_above_that_mixture_meV_per_atom": 63}, "structure": {"cell": {"a": 2.671, "b": 3.376, "c": 5.343}, "sites": [["Co", "1a", 0, 0, 0], ["Co", "1d", 0.5, 0.5, 0.2268], ["Ni", "1a", 0, 0, 0.4561], ["Pt", "1d", 0.5, 0.5, 0.7262]], "relaxed_in": "r²SCAN", "before_relaxation": {"source": "a calculated one from the Alexandria database", "space_group": "Pmm2", "cell": {"a": 2.619, "b": 3.59, "c": 5.225}, "sites": [["Co", "1a", 0, 0, 0], ["Co", "1d", 0.5, 0.5, 0.2299], ["Ni", "1a", 0, 0, 0.4637], ["Pt", "1d", 0.5, 0.5, 0.7316]]}}, "notes_on_the_results": {"notes": ["The crystal lies 72 meV per atom above another structure of this formula, one from our own calculations in space group Cmcm. That structure has a formation energy of −0.117 eV per atom and 12.0 Å³ per atom, and is listed with 8 atoms in its primitive cell. On its own mesh of k-points, that structure's gap is zero in r²SCAN."]}, "run_times": {"relaxation_and_ground_state": ["The learned potential PET-OMat, first guess at the structure, which DFT may not use (4 atoms): 16 s on 4 vCPUs (Intel Xeon).", "r²SCAN single point, 24 runs: from 7 s (4 atoms, 180 k-points, spin-polarised) to 89 s (8 atoms, 320 k-points, spin-polarised, light settings) on 4 vCPUs (Intel Xeon), summing to 14 min.", "r²SCAN single point, 2 runs (spin-polarised): 12 s (8 atoms, 924 k-points) and 20 s (16 atoms, 192 k-points, light settings) on 16 vCPUs.", "r²SCAN relaxation, 4 runs (spin-polarised): from 11 s (4 atoms, 756 k-points, 8 steps) to 42 s (4 atoms, 4,212 k-points, 6 steps) on 16 vCPUs (Intel Xeon), summing to 81 s.", "r²SCAN relaxation (4 atoms, 700 k-points, spin-polarised, 5 steps): 27 s on 4 vCPUs (Intel Xeon).", "r²SCAN single point with band energies (4 atoms, 4,212 k-points, bands at 695 k-points, spin-polarised): 26 s on 16 vCPUs (Intel Xeon).", "r²SCAN single point with density of states (4 atoms, 2,916 k-points, spin-polarised): 26 s on 16 vCPUs (Intel Xeon).", "r²SCAN+SOC single point with density of states (4 atoms, 2,916 k-points): 1.7 min on 16 vCPUs (Intel Xeon).", "Together these used 2.1 vCPU-hours."]}}